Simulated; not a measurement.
{"formula": "Pt5SnSi", "space_group": "P4/mmm", "property": "surface energy and work function", "of": {"face": "(1 1 2)", "termination": "2 Pt, with PtSnSi at 0.20 Å beneath it as cut"}, "method": {"name": "r²SCAN on a slab", "program": "dft", "known_error": "In our r²SCAN tests, work functions were 0.2 eV too low on average and up to 0.7 (37 faces of 16 crystals), and five elements' mean surface energies within 21% of measurement; compounds' are untested."}, "notes": ["The surface stress is rough: in our test on one face of a metal, it went from 0.8 to 1.9 N/m with the mesh and the thickness.", "The cut breaks 19.7 Pt–Pt (2.81 to 2.88 Å), 11.8 Pt–Sn (2.81 to 2.88 Å) and 7.9 Pt–Si (2.46 Å) bonds per nm², for the two new faces together.", "The slab is bare and stoichiometric. A learned potential (PET-OMat) chose its cut and starting positions, from which r²SCAN relaxed it. A reconstruction may have been missed, and no other thickness was tried.", "The values leave out spin–orbit coupling."], "values": {"surface_energy_J_per_m2": 1.6, "work_function_eV": 5.22, "tensile_surface_stress_averaged_over_directions_N_per_m": 3.4, "outer_atoms_move_out_from_slab_middle_A": {"Pt": -0.13}}, "structure": {"cell": {"a": 3.978, "c": 7.042}, "sites": [["Pt", "1a", 0, 0, 0], ["Pt", "4i", 0, 0.5, 0.2956], ["Sn", "1c", 0.5, 0.5, 0], ["Si", "1b", 0, 0, 0.5]], "relaxed_in": "r²SCAN", "starting_structure": "a calculated one from the Materials Project", "slab": {"atoms": 35, "thickness_A": 11.0, "surface_cell": {"a": 5.63, "b": 9.01, "gamma": 90.0}}}, "ground_state": {"method": "r²SCAN", "program": "dft", "energy_above_hull_meV_per_atom": 0, "magnetic_order": "none"}, "run_times": {"this_property": ["The learned potential PET-OMat, first guess at the structure, which DFT may not use (7 atoms): 8 s on 4 vCPUs (Intel Xeon).", "The learned potential PET-OMat, screening and relaxations of candidate slabs, 3 runs (at most 112 atoms): from 35 s (1 face) to 3.0 min (13 faces) on 16 vCPUs, summing to 4.2 min.", "r²SCAN relaxation in a fixed cell, 2 runs (cell with vacuum, 4 steps): 20 s (14 atoms, 100 k-points) and 75 s (35 atoms, 28 k-points) on 4 vCPUs.", "r²SCAN single point, 4 runs: from 16 s (7 atoms, 1,960 k-points) to 1.9 min (35 atoms, 60 k-points, cell with vacuum) on 4 vCPUs, summing to 3.7 min.", "r²SCAN relaxation in a fixed cell, 3 runs (cell with vacuum): from 62 s (28 atoms, 50 k-points, 6 steps) to 2.1 min (56 atoms, 30 k-points, 6 steps) on 16 vCPUs (Intel Xeon), summing to 4.2 min.", "r²SCAN single point, 5 runs: from 26 s (14 atoms, 952 k-points) to 2.4 min (56 atoms, 56 k-points, cell with vacuum) on 16 vCPUs (Intel Xeon), summing to 6.4 min.", "r²SCAN single point (7 atoms, 1,904 k-points): 51 s on 4 vCPUs (Intel Xeon).", "Together these used 4.4 vCPU-hours.", "These runs were for 5 cuts of its faces together."]}}